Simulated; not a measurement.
{"formula": "Ca3GaSi3", "space_group": "Imm2", "property": "Bader charges", "method": {"name": "r²SCAN, with Bader's analysis of the density", "program": "our DFT code", "known_error": "In our tests on over 100 crystals, our DFT code's and VASP's mean charges of an element differed by 0.01 e in the median, and by about 0.3 e at most, in perchlorates, where our DFT code's match a calculation with all the electrons."}, "notes": ["Sites are numbered by element in the order of the structure's list, and are given only where an element's atoms differ by 0.05 e or more.", "A Bader charge is not an oxidation state: in a salt it's usually smaller, and in an alloy it also counts how the atoms share the space.", "Our own script averages the atoms' charges, and gives any maximum of the density on a bond between two like atoms of a non-metal or metalloid to those atoms.", "Electrons between the atoms, as in an electride, count as an atom's unless the density has a maximum there."], "values": {"mean_charges_e": {"Ca": 1.35, "Ga": -0.61, "Si": -1.15}, "charges_of_unlike_sites_e": {"Si1": -1.16, "Si2": -1.35, "Si3": -0.94}, "mean_basin_volumes_Å3": {"Ca": 14.9, "Ga": 23.7, "Si": 30.5}}, "structure": {"cell": {"a": 3.975, "b": 4.49, "c": 17.943}, "sites": [["Ca", "2a", 0, 0, 0], ["Ca", "2a", 0, 0, 0.3681], ["Ca", "2b", 0, 0.5, 0.6802], ["Ga", "2b", 0, 0.5, 0.2499], ["Si", "2a", 0, 0, 0.5405], ["Si", "2a", 0, 0, 0.8259], ["Si", "2b", 0, 0.5, 0.1161]], "relaxed_in": "r²SCAN", "starting_structure": "a calculated one from the Alexandria database"}, "ground_state": {"method": "r²SCAN", "program": "our DFT code", "energy_above_hull_meV_per_atom": 15, "magnetic_order": "none"}, "run_times": {"this_property": ["Our DFT code, r²SCAN single point with Bader charges (7 atoms, 640 k-points): 24 s on 4 vCPUs (AMD EPYC)."]}}